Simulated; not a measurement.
{"formula": "HfV3O9", "space_group": "Cc", "property": "dielectric response", "method": {"name": "r²SCAN+U (U = 1 eV on V) finite displacements for the vibrations and the Born charges, by forces and Berry phases, and HSE06 perturbation theory for the electronic permittivity, at 0 K, in its magnetic order", "program": "dft", "known_error": "In our tests of this method on magnetic insulators in which HSE06 gave a value, most of them with a U, the electronic permittivity was typically 5% from the measured one (12 crystals, whose mean errors reached 10%), and the static one typically 7% (15, many measured at room temperature, whose mean errors reached 21%)."}, "notes": ["Perturbation theory here doesn't take r²SCAN with spin, so the electronic permittivity is HSE06's, on the same structure.", "The indices and the reflectance, at normal incidence, hold well below the gap and above the vibrations, and the polarisability is by Clausius and Mossotti's relation. A single permittivity is a mean over directions, and the single index and the reflectance follow from the mean electronic permittivity. The principal indices are listed lowest first, and the birefringence is their spread.", "Tensors have x along a and y in the plane of a and b, and a Born tensor is that of the atom at its site's listed position, with a row for each direction of the field. An element's sites are numbered in the structure's order.", "The listed frequencies are harmonic, at Γ and transverse, with each degenerate set given once. Stability away from Γ wasn't calculated.", "The static permittivity is for a cell that keeps its shape, so it leaves out any part from a piezoelectric strain.", "The values leave out spin–orbit coupling.", "The remaining notes are on the crystal's structure and ground state.", "r²SCAN+U can choose the wrong magnetic order, or give one to a crystal that really has none.", "A U can give moments to a compound with one d electron that really has none, as it does the metal SrVO₃, and VO₂, whose ions really pair."], "caution": "Some of these results are doubtful; see the notes after them.", "values": {"static_permittivity": 13.1, "electronic_permittivity": 3.86, "ionic_permittivity": 9.28, "refractive_index": 1.97, "principal_refractive_indices": [1.931, 1.974, 1.991], "birefringence": 0.059, "reflectance_below_the_gap": 0.106, "electronic_polarisability_Å3_per_formula_unit": 25.5, "static_permittivity_tensor": [[12.3, 0, -0.1], [0, 13.7, 0], [-0.1, 0, 13.4]], "electronic_permittivity_tensor": [[3.73, 0, 0.03], [0, 3.89, 0], [0.03, 0, 3.96]], "born_charges_e": [{"site": "Hf", "mean": 7.47, "tensor": [[7.59, 0.61, -1.56], [-1.64, 7.6, -1.65], [2.62, 1.78, 7.23]]}, {"site": "V1", "mean": 3.36, "tensor": [[4.34, 0.09, -0.07], [0.63, 3.02, -1.9], [-1.54, -1.13, 2.72]]}, {"site": "V2", "mean": 5.12, "tensor": [[4.59, -0.19, 0.71], [0.89, 6.12, 0.2], [-0.89, -0.21, 4.65]]}, {"site": "V3", "mean": 4.13, "tensor": [[4.44, 1.05, -0.08], [-0.29, 4.22, 1.06], [-1.53, -0.42, 3.73]]}, {"site": "O1", "mean": -2.48, "tensor": [[-4.79, -1.37, 1.66], [-1.59, -1.57, 0.92], [0.25, 0.04, -1.07]]}, {"site": "O2", "mean": -2.61, "tensor": [[-0.9, -0.19, -0.01], [0.17, -2.66, -1.79], [0.38, -3.14, -4.28]]}, {"site": "O3", "mean": -2.69, "tensor": [[-2.04, 1.13, -1.19], [2.46, -3.26, 2.93], [-1.74, 1.54, -2.78]]}, {"site": "O4", "mean": -1.75, "tensor": [[-2.05, 1.55, 0.45], [1.62, -2.37, -0.48], [1.35, -1.35, -0.83]]}, {"site": "O5", "mean": -0.71, "tensor": [[-0.85, 0.18, -0.71], [-0.23, -0.51, -0.53], [0, 0.31, -0.76]]}, {"site": "O6", "mean": -2.4, "tensor": [[-2.7, -2.49, 0.72], [-2.49, -3.49, 0.6], [2.07, 2.35, -1.01]]}, {"site": "O7", "mean": -2.71, "tensor": [[-2.21, -1.51, -1.43], [-1.99, -3.41, -2.72], [-1.55, -1.59, -2.5]]}, {"site": "O8", "mean": -2.45, "tensor": [[-0.85, 0.16, 0.09], [-0.03, -2.25, 1.5], [0.5, 2.99, -4.24]]}, {"site": "O9", "mean": -2.29, "tensor": [[-4.54, 0.9, 1.41], [1.63, -1.45, -0.88], [0.08, 0.08, -0.87]]}], "infrared_active_frequencies_cm-1": [48, 62, 69, 69, 75, 84, 94, 103, 111, 117, 123, 139, 145, 146, 148, 149, 169, 176, 180, 187, 195, 210, 212, 214, 225, 234, 242, 249, 250, 259, 275, 282, 287, 290, 303, 303, 308, 313, 322, 325, 331, 342, 344, 361, 363, 368, 375, 375, 377, 389, 430, 446, 455, 465, 471, 536, 552, 725, 733, 754, 760, 773, 788, 796, 797, 802, 820, 827, 827, 828, 906, 915, 947, 1000, 1026], "permittivity_that_each_adds": [0.13, 0.01, 0.02, 0.29, 0.28, 0.07, 0.44, 0.16, 0.51, 0.01, 0.24, 0.02, 0.02, 0.35, 0.01, 0.0, 0.05, 0.0, 0.58, 0.81, 0.14, 0.25, 0.31, 0.45, 0.0, 0.07, 0.01, 0.26, 0.0, 0.2, 0.05, 0.02, 0.01, 0.02, 0.02, 0.15, 0.08, 0.03, 0.01, 0.02, 0.16, 0.0, 0.04, 0.01, 0.11, 0.05, 0.11, 0.13, 0.03, 0.01, 0.01, 0.15, 0.01, 0.01, 0.01, 0.03, 0.02, 0.37, 0.17, 0.24, 0.2, 0.25, 0.15, 0.19, 0.07, 0.29, 0.1, 0.09, 0.06, 0.11, 0.0, 0.01, 0.0, 0.0, 0.0], "other_optical_frequencies_cm-1": [], "highest_polar_longitudinal_frequency_cm-1": 1026}, "structure": {"cell": {"a": 14.562, "b": 7.153, "c": 10.452, "beta": 126.57}, "sites": [["Hf", "4a", 0, 0.2433, 0], ["V", "4a", 0.1284, 0.4064, 0.8181], ["V", "4a", 0.2543, 0.0413, 0.7553], ["V", "4a", 0.3645, 0.3987, 0.6746], ["O", "4a", 0.0259, 0.3536, 0.8425], ["O", "4a", 0.091, 0.4554, 0.1606], ["O", "4a", 0.1451, 0.0828, 0.1007], ["O", "4a", 0.2005, 0.192, 0.8217], ["O", "4a", 0.2467, 0.4907, 0.5038], ["O", "4a", 0.3242, 0.1715, 0.6953], ["O", "4a", 0.3497, 0.1072, 0.4005], ["O", "4a", 0.4042, 0.4695, 0.3333], ["O", "4a", 0.4708, 0.3779, 0.6549]], "relaxed_in": "r²SCAN+U (U = 1 eV on V)", "starting_structure": "a calculated one from the Alexandria database"}, "ground_state": {"method": "r²SCAN+U", "program": "dft", "energy_above_hull_meV_per_atom": 51, "magnetic_order": "ferromagnetic", "kind_of_order_is_decided_in_this_method": false}, "notes_on_the_results": {"notes": ["Of the 9.28 that the ions add to the mean permittivity, 0.81 comes from the vibration at 187 cm⁻¹ (kinetic energy 57% O, 29% Hf and 14% V). The lowest vibration that adds 0.1 or more is at 48 cm⁻¹ (64% O and 27% Hf), and adds 0.13. The polar vibrations' mean frequency, weighted by what each adds and taken over inverse squares, is 149 cm⁻¹.", "The lowest optical vibration's kinetic energy is 64% O and 27% Hf, and the highest one's 78% O and 22% V.", "Where the gap without exact exchange is narrow or closed, as it is here, HSE06's electronic permittivity can be far off.", "For comparison, the crystal was relaxed again and calculated wholly in PBEsol, with a U of 2.4 eV on V. Its volume there is 1.1% larger. Its gap on the k-mesh is then 0.56 eV. That gives a mean electronic permittivity of 5.18 and a static one of 15.1, with the lowest vibration at 50 cm⁻¹. That relaxation, and any run in PBEsol with phonons or Berry phases, count in this record's times, but not in its values.", "The remaining notes are on the crystal's structure and ground state.", "The magnetic order is undecided, since the lowest states are too close to rank with confidence."]}, "run_times": {"this_property": ["r²SCAN+U finite-difference Γ-point phonons with their ground state (26 atoms, 60 k-points, spin-polarised): 73 min on 16 vCPUs (AMD EPYC).", "r²SCAN+U single point with Berry-phase polarisation (26 atoms, 6×6×6 k-mesh, spin-polarised): 7.9 min on 16 vCPUs (AMD EPYC).", "r²SCAN+U single point with Berry-phase polarisation, 78 runs (26 atoms, 6×6×6 k-mesh, spin-polarised): 5.2 to 12 min each on 32 vCPUs (AMD EPYC), summing to 10 h.", "HSE06 single point (26 atoms, 24 k-points, spin-polarised): 15 min on 16 vCPUs (AMD EPYC).", "HSE06 DFPT permittivity and Born charges with their ground state (26 atoms, 24 k-points, spin-polarised): 2.8 h on 32 vCPUs (AMD EPYC).", "PBEsol+U single point, 2 runs (26 atoms, 24 k-points, spin-polarised): 38 to 40 s each on 4 vCPUs (AMD EPYC).", "PBEsol+U single point, 2 runs (26 atoms, spin-polarised): 40 s (96 k-points) and 46 s (128 k-points) on 16 vCPUs (AMD EPYC).", "PBEsol+U search for the lowest filling of the orbitals (26 atoms, 2×2×2 k-mesh, spin-polarised, light settings): 5.0 min on 4 vCPUs (AMD EPYC).", "PBEsol+U relaxation (26 atoms, 45 k-points, spin-polarised, 9 steps): 64 s on 16 vCPUs (AMD EPYC).", "PBEsol+U single point with band energies, 2 runs (26 atoms, 96 k-points, spin-polarised): 46 s (bands at 10 k-points) and 82 s (bands at 103 k-points) on 16 vCPUs (AMD EPYC).", "PBEsol+U DFPT Γ-point phonons, permittivity and Born charges with their ground state (26 atoms, 96 k-points, further k-points of its own for the field's response, spin-polarised): 16 min on 16 vCPUs (AMD EPYC).", "Together these used 444 vCPU-hours."]}}